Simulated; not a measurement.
{"molecule": "Cu(NH2)(acac)", "what": "How (acetylacetonato)(amido)copper ionises, takes up an electron and breaks into ions, in the gas", "formula": "C5H9CuNO2", "ligands": {"NH2": "amido", "acac": "acetylacetonato"}, "about": "Each species is calculated as one molecule in vacuum, in its lowest form found. Molecules are chosen to fill series, and some have never been made.", "series": ["The ions of M(NH2)(acac), in the gas", "The ions of Cu(acac)X, in the gas", "The ions of Cu(NH2)X, in the gas", "The ions of Cu(NH2)₂₋ₙ(acac)ₙ, in the gas", "Ions by the loss of NH2 from M(NH2)(acac), in the gas", "Ions by the loss of X from Cu(acac)X, in the gas", "Ions by the loss of NH2 from Cu(NH2)X, in the gas", "Ions by the loss of acac from M(NH2)(acac), in the gas", "Ions by the loss of acac from Cu(acac)X, in the gas", "Ions by the loss of X from Cu(NH2)X, in the gas"], "method": {"program": "PySCF 2.15.1, with density fitting. Our own code converges most of its orbitals, by direct minimisation, moves the atoms, and does some of its sums in a faster order.", "structures": "Relaxed in ωB97X-D3(BJ) and def2-TZVP (def2-SVP on C and H past 12 atoms), with core potentials beyond Kr, and with diffuse s and p functions for an anion. Differences of its forces gave the harmonic vibrations. Hirshfeld's charges and spins rest on spherical, spin-restricted Hartree–Fock atoms in their ground configurations, with fractional fillings.", "search": "A neutral's shapes, conformers and spins were searched with the learned potential OrbMol-v2, and then with DFT. Each ion was relaxed in its likely spins, first in def2-SVP, from the neutral's structure, from forms that the potential proposed and, with up to 8 atoms, from stretched and bent ones. It's the lowest form that any start reached, even if its bonds changed. Other isomers weren't searched for, and may lie lower.", "energies": "Differences of single points on those structures, with all electrons and scalar relativity (X2C), in x2c-TZVPPall with diffuse s, p and d functions (on H, x2c-TZVPall with a diffuse s). Each electronic state is the lowest found in ωB97X-D3(BJ), and the other methods start from it. Open shells are unrestricted, and so is a singlet where that was found to lower it. The main method is ωB97M-V, whose VV10 term is added after convergence, and B2GP-PLYP is a double hybrid. Each species has the spin that is lowest in ωB97M-V, unless all three other functionals put another lower. PBE0, and r²SCAN more so, tend to spread a hole or an extra electron too widely, which makes such ions too stable. An anion counts only if it holds its electron, in ωB97M-V and at its own structure, since the energy of one that doesn't depends on the basis.", "shared_terms": "Every method's value includes the same spin–orbit shift, from two-component X2C with Boettger's screening, in a split-valence basis, with 30% exact and 70% non-collinear Slater exchange, whose spin part is scaled where a transition metal's spin would otherwise change. In tests that scaling itself lowered a state by up to 0.14 eV (2% of an ionisation energy), and which states had it isn't recorded. The shift can also miss much of a degenerate level's lowering, which matters most in small radicals of heavy metals. Adiabatic values and thresholds are for 0 K, with the same unscaled zero-point energies. Vertical ones have none. An affinity is positive where the anion lies below the neutral.", "neutrals_whose_search_was_refined_in_PBE0-D3(BJ)_in_dft": ["Cu(NH2)(acac)", "Cu(acac)", "NH2", "Cu(NH2)", "acac"]}, "checks_against_measurements": ["On 24 measured vertical ionisation energies of transition metals' compounds (d⁰ and d¹⁰ halides and oxides, metallocenes and two carbonyls), ωB97M-V is off by a mean of 0.22 eV (2.3%), which passes the limit of 5% that was set beforehand, as do its trends. It had no case like this one, so this counts as unchecked.", "On 23 measured adiabatic ionisation energies of transition metals' compounds (small oxides, carbonyls, Cp compounds and three monofluorides), ωB97M-V is off by a mean of 0.22 eV (2.9%), which passes the limit of 5% that was set beforehand, as do its trends. It had no case like this one, so this counts as unchecked.", "On 36 measured adiabatic electron affinities of transition metals' compounds (mostly oxides and carbonyls, with only two halides), ωB97M-V is off by a mean of 0.20 eV (9.8%), which passes the limit of 12% that was set beforehand, as do its trends. It had no case like this one, so this counts as unchecked.", "On 14 measured vertical detachment energies (two thirds of them of metal halides' closed-shell anions), ωB97M-V is off by a mean of 0.13 eV (2.7%), but that is too few to judge. It gave no value for 1 more. Its mean signed error is -2.0%, and its largest is 0.22 eV. Its differences between related molecules are 17% off, and 5 of the 5 that are clearly not zero have the right sign. The other methods' mean errors are PBE0-D3(BJ) 11.1% on 14, r²SCAN-D4 15.0% on 14, B2GP-PLYP-D3(BJ) 5.4% on 14, CCSD(T) 1.2% on 14.", "On 16 measured thresholds of dissociative ionisation (of halomethanes, three hydrides and three carbonyls), ωB97M-V is off by a mean of 0.25 eV (2.1%), which passes the limit of 3% that was set beforehand, as do its trends. It had no case like this one, so this counts as unchecked.", "Vertical affinities and the other thresholds have no check of their own."], "check_of_the_search": "120 of these molecules, of up to 25 atoms, were drawn at random and calculated again from other starts, with twice the search. Of 63 main-group ones, 59 kept their ionisation energies and adiabatic affinity within 0.05 eV (about 0.5% of an ionisation energy), and in 1 a value changed by over 0.2 eV or only one search found the ion. Of 57 with a transition metal, 54 kept their ionisation energies and adiabatic affinity within 0.05 eV (about 0.5% of an ionisation energy), and in none a value changed by over 0.2 eV or only one search found the ion.", "check_in_a_second_code": "Psi4 1.11 repeated ωB97M-V's single points for 56 small molecules drawn at random, from its own first guess and with no search for the electronic state. Of 99 adiabatic ionisation energies and affinities, 88 agree within 0.02 eV (about 0.2% of an ionisation energy, or 1% of an affinity), and 9 differ by over 0.1 eV. In 8 of those Psi4's total energies are the higher, as they would be if it stopped in a higher state. The median difference is 0.3 meV. ", "doubts": ["Some of these results are doubtful; see the notes after them."], "ionisation": {"vertical_ionisation_energy": {"eV": {"ωB97M-V": 8.26, "PBE0-D3(BJ)": 8.04, "r²SCAN-D4": 7.68, "B2GP-PLYP-D3(BJ)": 8.39}, "agreement": "They agree on its sign, and span 0.71 eV (9% of ωB97M-V's).", "of_which_eV": {"spin–orbit": 0.0}}, "adiabatic_ionisation_energy": {"eV": {"ωB97M-V": 7.97, "PBE0-D3(BJ)": 7.8, "r²SCAN-D4": 7.61, "B2GP-PLYP-D3(BJ)": 7.93}, "agreement": "They agree on its sign, and span 0.36 eV (5% of ωB97M-V's).", "of_which_eV": {"zero-point": -0.02, "spin–orbit": 0.0}}, "the_ion's_relaxation_from_the_neutral's_structure_in_ωB97M-V_eV": -0.27, "the_orbital_that_is_emptied_in_ωB97M-V": {"percent_on": {"N 2p": 87, "Cu 3d": 9}, "rms_radius_Å": 1.3, "note": "One of the two states is a broken-symmetry singlet, which can make this orbital too local.", "without_that_electron_it_is_a": "singlet"}}, "attachment": {"vertical_electron_affinity": {"eV": {"ωB97M-V": 0.79, "PBE0-D3(BJ)": 0.66, "r²SCAN-D4": 0.66, "B2GP-PLYP-D3(BJ)": 1.58}, "agreement": "They agree on its sign, and span 0.92 eV (116% of ωB97M-V's).", "of_which_eV": {"spin–orbit": 0.0}}, "adiabatic_electron_affinity": {"eV": {"ωB97M-V": 1.53, "PBE0-D3(BJ)": 1.34, "r²SCAN-D4": 1.23, "B2GP-PLYP-D3(BJ)": 2.26}, "agreement": "They agree on its sign, and span 1.03 eV (67% of ωB97M-V's).", "of_which_eV": {"zero-point": 0.08, "spin–orbit": 0.0}}, "anion's_vertical_detachment_energy": {"eV": {"ωB97M-V": 2.49, "PBE0-D3(BJ)": 2.3, "r²SCAN-D4": 2.19, "B2GP-PLYP-D3(BJ)": 3.28}, "agreement": "They agree on its sign, and span 1.09 eV (44% of ωB97M-V's).", "of_which_eV": {"spin–orbit": -0.01}}, "the_ion's_relaxation_from_the_neutral's_structure_in_ωB97M-V_eV": -0.66, "the_extra_electron's_orbital_in_the_relaxed_anion_in_ωB97M-V": {"percent_on": {"Cu 3d": 51, "N 2p": 27, "Cu 4s": 12, "O 2p": 5}, "rms_radius_Å": 1.6, "without_that_electron_it_is_a": "doublet"}}, "breaking": {"a_threshold_is": "The least energy that an electron has to bring, for two parts at rest in their lowest forms. An ion can appear later than that, since no barrier or rate of breaking is calculated, and attachment happens only at the molecule's resonances, which aren't calculated either. A negative threshold means that the step gives out energy. To break a bond into neutrals or an ion pair, an electron usually has to excite the molecule first, which can take several eV more than the energy given. Only the breaks that are listed were calculated, and another, such as one within a ligand or the loss of H2 or HX, may need less.", "breaks": [{"parts": [{"species": "Cu(acac)", "name": "(acetylacetonato)copper", "spins": {"Cu(acac)": "singlet", "Cu(acac)⁺": "doublet", "Cu(acac)⁻": "doublet"}, "in_ωB97M-V_eV": {"adiabatic ionisation energy": 7.74, "adiabatic electron affinity": 0.3}}, {"species": "NH2", "name": "amino radical", "spins": {"NH2": "doublet", "NH2⁺": "triplet", "NH2⁻": "singlet"}, "in_ωB97M-V_eV": {"adiabatic ionisation energy": 11.11, "adiabatic electron affinity": 0.67}}], "thresholds": [{"bond dissociation energy at 0 K": "Cu(NH2)(acac) → Cu(acac) + NH2", "eV": {"ωB97M-V": 2.35, "PBE0-D3(BJ)": 2.48, "r²SCAN-D4": 2.74, "B2GP-PLYP-D3(BJ)": 1.67}, "agreement": "They agree on its sign, and span 1.07 eV (46% of ωB97M-V's).", "of_which_eV": {"zero-point": -0.17, "spin–orbit": 0.0}}, {"dissociative ionisation": "e⁻ + Cu(NH2)(acac) → Cu(acac)⁺ + NH2 + 2 e⁻", "eV": {"ωB97M-V": 10.08, "PBE0-D3(BJ)": 9.96, "r²SCAN-D4": 10.0, "B2GP-PLYP-D3(BJ)": 10.07}, "agreement": "They agree on its sign, and span 0.12 eV (1% of ωB97M-V's).", "of_which_eV": {"zero-point": -0.16, "spin–orbit": 0.0}, "dissociation_energy_of_Cu(NH2)(acac)⁺_into_these_in_ωB97M-V_eV": 2.11}, {"dissociative ionisation": "e⁻ + Cu(NH2)(acac) → Cu(acac) + NH2⁺ + 2 e⁻", "eV": {"ωB97M-V": 13.46, "PBE0-D3(BJ)": 13.57, "r²SCAN-D4": 13.82, "B2GP-PLYP-D3(BJ)": 12.75}, "agreement": "They agree on its sign, and span 1.07 eV (8% of ωB97M-V's).", "of_which_eV": {"zero-point": -0.23, "spin–orbit": 0.0}, "dissociation_energy_of_Cu(NH2)(acac)⁺_into_these_in_ωB97M-V_eV": 5.48}, {"dissociative attachment": "e⁻ + Cu(NH2)(acac) → Cu(acac)⁻ + NH2", "eV": {"ωB97M-V": 2.05, "PBE0-D3(BJ)": 2.07, "r²SCAN-D4": 2.22, "B2GP-PLYP-D3(BJ)": 1.4}, "agreement": "They agree on its sign, and span 0.82 eV (40% of ωB97M-V's).", "of_which_eV": {"zero-point": -0.22, "spin–orbit": 0.01}, "dissociation_energy_of_Cu(NH2)(acac)⁻_into_these_in_ωB97M-V_eV": 3.59}, {"dissociative attachment": "e⁻ + Cu(NH2)(acac) → Cu(acac) + NH2⁻", "eV": {"ωB97M-V": 1.68, "PBE0-D3(BJ)": 1.94, "r²SCAN-D4": 2.21, "B2GP-PLYP-D3(BJ)": 1.02}, "agreement": "They agree on its sign, and span 1.19 eV (71% of ωB97M-V's).", "of_which_eV": {"zero-point": -0.18, "spin–orbit": 0.0}, "dissociation_energy_of_Cu(NH2)(acac)⁻_into_these_in_ωB97M-V_eV": 3.21}, {"ion pair": "e⁻ + Cu(NH2)(acac) → Cu(acac)⁺ + NH2⁻ + e⁻", "eV": {"ωB97M-V": 9.41, "PBE0-D3(BJ)": 9.42, "r²SCAN-D4": 9.46, "B2GP-PLYP-D3(BJ)": 9.43}, "agreement": "They agree on its sign, and span 0.05 eV (1% of ωB97M-V's).", "of_which_eV": {"zero-point": -0.17, "spin–orbit": 0.0}}]}, {"parts": [{"species": "Cu(NH2)", "name": "amidocopper", "spins": {"Cu(NH2)": "singlet", "Cu(NH2)⁺": "doublet", "Cu(NH2)⁻": "doublet"}, "in_ωB97M-V_eV": {"adiabatic ionisation energy": 7.88, "adiabatic electron affinity": 0.62}}, {"species": "acac", "name": "the neutral radical of the acetylacetonato ligand", "spins": {"acac": "doublet", "acac⁺": "singlet", "acac⁻": "singlet"}, "in_ωB97M-V_eV": {"adiabatic ionisation energy, to acac⁺ (rearranged)": 8.28, "adiabatic electron affinity": 2.71}, "notes": ["acac⁺ has 1 new O–C contact at a bonding distance (1.54 Å).", "In the search's def2-SVP, the lowest form with the neutral's bonds is a triplet 1.3 eV higher, which may not be a minimum."]}], "thresholds": [{"bond dissociation energy at 0 K": "Cu(NH2)(acac) → Cu(NH2) + acac", "eV": {"ωB97M-V": 3.19, "PBE0-D3(BJ)": 3.32, "r²SCAN-D4": 3.64, "B2GP-PLYP-D3(BJ)": 2.65}, "agreement": "They agree on its sign, and span 0.99 eV (31% of ωB97M-V's).", "of_which_eV": {"zero-point": -0.13, "spin–orbit": 0.0}}, {"dissociative ionisation": "e⁻ + Cu(NH2)(acac) → Cu(NH2)⁺ + acac + 2 e⁻", "eV": {"ωB97M-V": 11.07, "PBE0-D3(BJ)": 11.17, "r²SCAN-D4": 11.55, "B2GP-PLYP-D3(BJ)": 10.61}, "agreement": "They agree on its sign, and span 0.94 eV (8% of ωB97M-V's).", "of_which_eV": {"zero-point": -0.15, "spin–orbit": 0.01}, "dissociation_energy_of_Cu(NH2)(acac)⁺_into_these_in_ωB97M-V_eV": 3.09}, {"dissociative ionisation": "e⁻ + Cu(NH2)(acac) → Cu(NH2) + acac⁺ (rearranged) + 2 e⁻", "eV": {"ωB97M-V": 11.47, "PBE0-D3(BJ)": 11.69, "r²SCAN-D4": 12.06, "B2GP-PLYP-D3(BJ)": 10.97}, "agreement": "They agree on its sign, and span 1.09 eV (10% of ωB97M-V's).", "of_which_eV": {"zero-point": -0.11, "spin–orbit": 0.0}, "dissociation_energy_of_Cu(NH2)(acac)⁺_into_these_in_ωB97M-V_eV": 3.5}, {"dissociative attachment": "e⁻ + Cu(NH2)(acac) → Cu(NH2)⁻ + acac", "eV": {"ωB97M-V": 2.56, "PBE0-D3(BJ)": 2.58, "r²SCAN-D4": 2.79, "B2GP-PLYP-D3(BJ)": 1.99}, "agreement": "They agree on its sign, and span 0.80 eV (31% of ωB97M-V's).", "of_which_eV": {"zero-point": -0.16, "spin–orbit": 0.0}, "dissociation_energy_of_Cu(NH2)(acac)⁻_into_these_in_ωB97M-V_eV": 4.1}, {"dissociative attachment": "e⁻ + Cu(NH2)(acac) → Cu(NH2) + acac⁻", "eV": {"ωB97M-V": 0.47, "PBE0-D3(BJ)": 0.63, "r²SCAN-D4": 0.93, "B2GP-PLYP-D3(BJ)": -0.16}, "agreement": "They disagree on its sign, and span 1.09 eV (232% of ωB97M-V's).", "of_which_eV": {"zero-point": -0.12, "spin–orbit": 0.0}, "dissociation_energy_of_Cu(NH2)(acac)⁻_into_these_in_ωB97M-V_eV": 2.01}, {"ion pair": "e⁻ + Cu(NH2)(acac) → Cu(NH2)⁺ + acac⁻ + e⁻", "eV": {"ωB97M-V": 8.35, "PBE0-D3(BJ)": 8.48, "r²SCAN-D4": 8.85, "B2GP-PLYP-D3(BJ)": 7.8}, "agreement": "They agree on its sign, and span 1.05 eV (13% of ωB97M-V's).", "of_which_eV": {"zero-point": -0.14, "spin–orbit": 0.01}}]}], "notes": ["In ωB97M-V the lowest dissociative ionisation here is e⁻ + Cu(NH2)(acac) → Cu(acac)⁺ + NH2 + 2 e⁻, at 10.08 eV. It's the lowest in the other methods too.", "In ωB97M-V the lowest dissociative attachment here is e⁻ + Cu(NH2)(acac) → Cu(NH2) + acac⁻, at 0.47 eV. It's the lowest in the other methods too."]}, "structures": [{"species": "Cu(NH2)(acac)", "spin": "doublet", "⟨S²⟩_in_ωB97M-V": 0.76, "in_ωB97X-D3(BJ)": {"parts": [{"part": "Cu", "count": 1, "Hirshfeld_charge_e": 0.56, "Hirshfeld_spin": 0.54}, {"part": "NH2", "count": 1, "distances_Å": {"Cu–N": 1.794}, "Hirshfeld_charge_e": -0.21, "Hirshfeld_spin": 0.36}, {"part": "acac", "count": 1, "distances_Å": {"Cu–O": [1.919, 1.919]}, "Hirshfeld_charge_e": -0.36, "Hirshfeld_spin": 0.1}], "angles_degrees": {"N–Cu–O": [132, 133], "O–Cu–O": [95]}, "zero_point_energy_eV": 3.771, "atoms_Å": "Cu 0.000 0.000 0.000; N -1.135 1.128 -0.809; H -1.311 1.179 -1.805; H -1.711 1.821 -0.348; C 0.274 -3.799 1.788; C 0.694 -2.436 1.289; O -0.225 -1.762 0.725; C 2.024 -2.013 1.471; C 2.528 -0.770 1.047; C 3.980 -0.433 1.296; O 1.860 0.134 0.452; H 1.096 -4.346 2.267; H -0.554 -3.677 2.504; H -0.114 -4.385 0.940; H 2.710 -2.695 1.973; H 4.467 -0.223 0.331; H 4.035 0.489 1.895; H 4.518 -1.239 1.812"}}, {"species": "Cu(NH2)(acac)⁺", "spin": "singlet", "⟨S²⟩_in_ωB97M-V": 0.9, "spins_relaxed": ["singlet", "triplet"], "electronic_energies_of_other_low_spins_over_this_one_eV": {"triplet": {"ωB97M-V": 0.09, "PBE0-D3(BJ)": 0.25, "r²SCAN-D4": 0.39, "B2GP-PLYP-D3(BJ)": 0.28}}, "starts_relaxed": {"by the learned potential": 66, "by DFT": 6}, "in_ωB97X-D3(BJ)": {"parts": [{"part": "Cu", "count": 1, "Hirshfeld_charge_e": 0.72, "Hirshfeld_spin": -0.53}, {"part": "NH2", "count": 1, "distances_Å": {"Cu–N": 1.914}, "Hirshfeld_charge_e": 0.26, "Hirshfeld_spin": 0.88}, {"part": "acac", "count": 1, "distances_Å": {"Cu–O": [1.803, 1.848]}, "Hirshfeld_charge_e": 0.02, "Hirshfeld_spin": -0.35}], "angles_degrees": {"N–Cu–O": [107, 154], "O–Cu–O": [99]}, "zero_point_energy_eV": 3.751, "atoms_Å": "Cu 0.000 0.000 0.000; N -1.073 0.830 -1.351; H -1.999 0.509 -1.643; H -0.734 1.518 -2.028; C 1.847 -1.042 3.502; C 1.476 -1.092 2.051; O 0.631 -0.192 1.677; C 2.021 -2.055 1.193; C 1.720 -2.159 -0.172; C 2.352 -3.227 -1.018; O 0.910 -1.388 -0.814; H 2.566 -1.825 3.769; H 2.275 -0.053 3.729; H 0.935 -1.151 4.110; H 2.726 -2.771 1.615; H 1.559 -3.847 -1.463; H 2.900 -2.750 -1.845; H 3.034 -3.859 -0.438"}}, {"species": "Cu(NH2)(acac)⁻", "spin": "singlet", "spins_relaxed": ["singlet", "triplet"], "starts_relaxed": {"by the learned potential": 26, "by DFT": 4}, "in_ωB97X-D3(BJ)": {"parts": [{"part": "Cu", "count": 1, "Hirshfeld_charge_e": 0.2}, {"part": "NH2", "count": 1, "distances_Å": {"Cu–N": 1.873}, "Hirshfeld_charge_e": -0.52}, {"part": "acac", "count": 1, "distances_Å": {"Cu–O": [1.937, 2.455]}, "Hirshfeld_charge_e": -0.69}], "angles_degrees": {"N–Cu–O": [110, 166], "O–Cu–O": [84]}, "zero_point_energy_eV": 3.691, "atoms_Å": "Cu 0.000 0.000 0.000; N -1.275 1.249 -0.568; H -1.922 1.483 0.182; H -1.858 0.952 -1.346; C 1.357 -0.265 4.517; C 1.213 -0.484 3.006; O 0.356 0.195 2.421; C 2.083 -1.452 2.408; C 2.114 -1.796 1.045; C 3.118 -2.858 0.603; O 1.401 -1.333 0.110; H 2.126 -0.904 4.979; H 1.607 0.792 4.698; H 0.385 -0.460 4.997; H 2.786 -1.969 3.065; H 2.573 -3.689 0.127; H 3.784 -2.423 -0.160; H 3.723 -3.249 1.434"}}], "notes_on_the_results": {"doubts": ["The double hybrid lies 0.79 eV outside the other functionals' range for the vertical electron affinity (and over 0.6 eV for the adiabatic electron affinity, the anion's vertical detachment energy and 5 thresholds). Either side may be wrong, as where one determinant describes a species badly.", "The triplet of Cu(NH2)(acac)⁺ lies too close to its singlet to be sure of its spin.", "In ωB97M-V, Cu(NH2)(acac)⁺ is a mixture of spins (⟨S²⟩ is 0.90, against 0.00 for a pure singlet), and no energy is corrected for that.", "In ωB97M-V, Cu(NH2)(acac)⁺ at the neutral's structure is a mixture of spins (⟨S²⟩ is 0.75, against 0.00 for a pure singlet), and no energy is corrected for that."]}, "run_times": ["ωB97X-D3(BJ) relaxations of a neutral species, with its vibrations, and its single points in four functionals and with spin–orbit coupling, and its ions at that structure, its Hartree–Fock orbitals and its dipole in small fields, in PySCF, 3 runs (14 to 18 atoms): 653 to 1,534 s each on 8 vCPUs (AMD EPYC, Intel Xeon).", "search over the ions' shapes, conformers and spins, with the learned potential OrbMol-v2, 5 runs (3 to 18 atoms): 12 to 151 s each on 4 vCPUs (AMD EPYC, Intel Xeon).", "ωB97X-D3(BJ) relaxations of a cation, with its vibrations, and its single points in four functionals and with spin–orbit coupling, in PySCF, 3 runs (14 to 18 atoms): 431 to 2,617 s each on 8 vCPUs (AMD EPYC).", "ωB97X-D3(BJ) relaxations of an anion, with its vibrations, and its single points in four functionals and with spin–orbit coupling, in PySCF, 3 runs (14 to 18 atoms): 517 to 2,676 s each on 8 vCPUs (AMD EPYC, Intel Xeon).", "ωB97X-D3(BJ) relaxations of a neutral species, with its vibrations, and its single points in four functionals and with spin–orbit coupling, and its ions at that structure, its Hartree–Fock orbitals and its dipole in small fields, in PySCF, 2 runs (3 to 4 atoms): 36 to 120 s each on 4 vCPUs (AMD EPYC).", "ωB97X-D3(BJ) relaxations of a cation, with its vibrations, and its single points in four functionals and with spin–orbit coupling, in PySCF, 2 runs (3 to 4 atoms): 22 to 77 s each on 4 vCPUs (AMD EPYC).", "ωB97X-D3(BJ) relaxations of an anion, with its vibrations, and its single points in four functionals and with spin–orbit coupling, in PySCF, 2 runs (3 to 4 atoms): 26 to 152 s each on 4 vCPUs (AMD EPYC).", "a repeat of two charges' ωB97M-V single points, for the orbital between them, in PySCF (18 atoms): 229 s on 8 vCPUs (AMD EPYC)."]}